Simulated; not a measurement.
{"defect": "a vacancy of O", "place": "1.1 Å into the amorphous SiO₂ from interface 1, Si(001) under nitrided SiO₂", "stack": "nitrided SiO₂ on Si(001)", "series": ["the O vacancy in a stack of nitrided SiO₂ on Si(001), by its depth at interface 1, Si(001) under nitrided SiO₂"], "model": "The clean cell has 262 atoms and is 12.2 × 12.2 Å in the plane. It repeats 18 Å of Si and 12 Å of amorphous SiO₂, with no vacuum. In the plane the Si has r²SCAN's lattice constant (a = 5.444 Å). The film is one small, fully bonded network of about 2.3 g/cm³, which stands in for the glass. It has six N atoms near interface 1 and three near interface 2, but its band edges and permittivity are taken as the pure oxide's. The channel's atoms with one, two and three bonds to O or N number 4, 4 and 2 at interface 1, and 4, 6 and 1 at interface 2. The cell is one of 48 networks that were annealed by switching bonds under a model of springs, with five H atoms on chosen sorts of site. The learned potential PET-MAD relaxed the lowest, and r²SCAN chose among eight for a low energy, a clean gap, a small field in the channel and a usual density. The cell was aged until 47 anneals and pushes with PET-MAD proposed nothing that r²SCAN put 0.01 eV lower. r²SCAN then relaxed its atoms and its period. A real interface has many local structures, and this is only one.", "method": "Plane-wave PAW DFT in our DFT code, with waves that fade out about a cutoff of 510 eV and end at 561, the one k-point (¼, ¼, ¼) and 0.01 eV of Gaussian smearing. The meta-GGA r²SCAN and the screened hybrid HSE06 each relaxed all the atoms, at a fixed lattice. The learned potential PET-MAD, which knows no charge, relaxed 48 starts near this site and proposed 15 forms. Rough neutral single points, and then the relaxed states' orbitals, suggested which charges could be stable with the Fermi level between about -1.6 and 2.7 eV on HSE06's scale below. No charge past ±4 was tried, nor past ±2 in a cell that differs from the clean one only by an O atom or an added H. r²SCAN relaxed the likeliest forms, and some that were built by rule, with the charge +2, +1 or 0. In each charge that it held, it also relaxed any new form among the lowest two that another learned potential found from those forms and 32 or more distortions. That search had two rounds, whose starts and forms are counted together, repeats included. The second had more and other distortions, and handed up to twice as many forms to r²SCAN. HSE06 relaxed the lowest of them and further starts, with the charge +2, +1 or 0. Each charge's lowest state was then solved again, in every functional, with a free spin and a search for lower electronic states. A charge counts only if it stays at the defect. Its periodic images are removed by this study's own solution of Komsa and Pasquarello's model, with a Gaussian charge and a fitted dipole between layers of calculated permittivity, lined up at the far atoms. As a check, HSE06 relaxed each state again in a cell of twice the area, without that search. A layer's band edges are calculated apart, in the same functional on a k-mesh, and lined up by the potential at its inner atoms. They are the bulk material's, and lack a thin layer's confinement, though a monolayer's are those of the lone sheet. A crystal's have r²SCAN's shift from spin–orbit coupling, which nothing else has, and a glass's lie in the tails of its bands. No energy has vibrations or temperature.", "known_errors": "Against 10 measured levels of dangling bonds at Si and SiC under SiO₂, HSE06 was 0.58 eV off on average (28% of the gap). That failed our check, as it did no better between like cases than predicting no change. On Si its +1/0 levels were on average 0.31 eV too low (28%), and its 0/−1 levels 0.13 eV too high (12%). On SiC those of a C adatom over a second-layer C, which may not be the measured centre, were 2.01 eV too high (62%). Against 46 measured levels of main-group defects in bulk crystals, placed in the middle of such stacks' channels, HSE06 gave a value for 43, and was 0.13 eV off on average (7% of the gap). That missed our marks, but beat predicting no change between like cases. Against 24 measured levels of transition metals placed likewise, HSE06 was 0.18 eV off on average (13% of the gap). That passed our check. Against 9 measured levels in insulators, which are less surely assigned, HSE06 gave a value for 7, and was 0.54 eV off on average (8% of the insulator's calculated gap), mostly too low. That missed our marks, but beat predicting no change between like cases. Against 36 measured valence offsets at insulators, HSE06 was 0.73 eV off on average (36% of their size), mostly too low. That missed our marks, but beat predicting no change between like cases. HSE06's isotropic hyperfine couplings were a median of 22% from 9 measured ones. That missed our marks, but beat predicting no change between like cases. A 4×4 k-mesh moved r²SCAN's formation energies of seven defects by up to 0.03 eV (about 1%) in a stack on Si that is 12 Å wide, and a Si vacancy's by 0.18 eV (about 5%) in one of 11 Å. The search for forms had one round unless the method says two, and it can miss a lower one, above all in a glass. After one round, a harder search put some charge over 0.1 eV lower in r²SCAN in 18 of 70 random defects, by 0.55 eV on average (19% of those formation energies) and up to 1.3. After two, a third round did so in 8 of 50 others, by 0.47 eV on average (23% of those formation energies) and up to 1.0. A state with fewer than two unpaired electrons had our DFT code's light search for lower electronic states, and its standard one lowered none of 180 such states. In 139 defects, VASP's r²SCAN levels on the same structures differed by 0.02 eV on average (0.8% of the first layer's HSE06 gap).", "notes": ["The defect may have further levels in its own layer's wider gap, since a charge whose orbital lies in the bands of Si can't be kept on it here.", "At a level outside the gap of Si, one of the two charges would in time give its carrier to those bands. It stays at the defect here, since this thin cell's gap is wider or its own atoms hold it."], "conventions": "Edges, levels and orbitals count from each functional's own valence edge of Si, where that layer comes nearest to the defect. A formation energy has the Fermi level there, and exchanges atoms with O₂ molecules. Atoms keep their numbers in the clean stack. The near atoms' places count from the defect's centre, with z across the layers. Each is at its periodic image nearest that, so a bond may cross the cell's edge. An IAO charge is an atom's charge in our DFT code's intrinsic atomic orbitals. A distortion includes any shift of whole layers against each other, which so small a cell can exaggerate.", "the_site_in_the_clean_stack_in_HSE06": {"atoms": [{"atom": "O201", "bonds_angstrom": ["Si 1.601", "Si 1.603"], "bond_angles_degrees": [167.5], "iao_charge": -0.92}], "distances_between_its_neighbours_angstrom": [3.19]}, "band_edges_eV": {"HSE06": {"Si": {"valence": 0.0, "conduction": 1.13}, "amorphous SiO₂": {"valence": -3.81, "conduction": 3.66}}, "HISS": {"Si": {"valence": 0.0, "conduction": 1.41}, "amorphous SiO₂": {"valence": -4.3, "conduction": 4.24}}, "TASK": {"Si": {"valence": 0.0, "conduction": 1.0}, "amorphous SiO₂": {"valence": -3.61, "conduction": 4.88}}, "r²SCAN": {"Si": {"valence": 0.0, "conduction": 0.76}, "amorphous SiO₂": {"valence": -3.22, "conduction": 3.15}}, "G₀W₀ from HSE06, in the bulk crystal, on HSE06's scale, with no like correction to the defect's levels": {"known_error": "G₀W₀'s edges aren't shown to be better than the hybrids'. It has no vertex terms or vibrations, its gap of Si is 1.41 eV, or 26% over the 1.12 measured at room temperature, and a start from r²SCAN made seven crystals' gaps 6 to 15% narrower.", "Si": {"valence": -0.55, "conduction": 0.86}}}, "lowest held charges as the Fermi level rises through the gap of Si": {"HSE06": ["0"], "HISS": ["0"], "TASK": ["0"], "r²SCAN": ["0"]}, "charge_transition_levels": [{"charges": "+2/+1", "eV": {"HSE06": -0.25, "HISS": -0.1, "TASK": -0.71, "r²SCAN": -0.59}, "against Si": {"under the valence edge": ["HSE06", "HISS", "TASK", "r²SCAN"]}, "in_HSE06": {"both_charges_can_be_the_lowest": false, "mass_weighted_distortion_angstrom_root_u": 3.4, "from the edges of Si, eV": {"over_valence": -0.25, "under_conduction": 1.38}, "from the edges of amorphous SiO₂, eV": {"over_valence": 3.56, "under_conduction": 3.91}, "eV in a cell of twice the area": -0.16}}, {"charges": "+2/0", "eV": {"HSE06": -1.31, "HISS": -1.18, "TASK": -1.84, "r²SCAN": -1.59}, "against Si": {"under the valence edge": ["HSE06", "HISS", "TASK", "r²SCAN"]}, "in_HSE06": {"both_charges_can_be_the_lowest": true, "mass_weighted_distortion_angstrom_root_u": 13.4, "note": "The two charges differ in their bonds, so the distortion and any relaxation energy include that rebonding, which may have a barrier.", "from the edges of Si, eV": {"over_valence": -1.31, "under_conduction": 2.44}, "from the edges of amorphous SiO₂, eV": {"over_valence": 2.49, "under_conduction": 4.98}, "eV in a cell of twice the area": -1.28}}, {"charges": "+1/0", "eV": {"HSE06": -2.38, "HISS": -2.26, "TASK": -2.97, "r²SCAN": -2.6}, "against Si": {"under the valence edge": ["HSE06", "HISS", "TASK", "r²SCAN"]}, "in_HSE06": {"both_charges_can_be_the_lowest": false, "mass_weighted_distortion_angstrom_root_u": 12.6, "note": "The two charges differ in their bonds, so the distortion and any relaxation energy include that rebonding, which may have a barrier.", "from the edges of Si, eV": {"over_valence": -2.38, "under_conduction": 3.5}, "from the edges of amorphous SiO₂, eV": {"over_valence": 1.43, "under_conduction": 6.04}, "eV in a cell of twice the area": -2.4}}], "U = E(q+1) + E(q−1) − 2E(q), in eV, by q": {"+1": {"HSE06": -2.13, "HISS": -2.16, "TASK": -2.26, "r²SCAN": -2.01}}, "charge_states": [{"charge": "+2", "formation_energy_eV": {"HSE06": 7.96, "HISS": 8.15, "r²SCAN": 8.67}, "in_HSE06": {"net_spin_moment_mu_B": 0, "atoms": [{"atom": "Si162", "bonds_angstrom": {"O207": 1.606, "O230": 1.62, "N138": 1.735, "N142": 1.892}, "bond_angles_degrees": [88.0, 103.1, 109.5, 109.5, 119.6, 128.1], "iao_charge": 1.61, "iao_charge_in_the_clean_stack": 1.73}, {"atom": "Si172", "bonds_angstrom": {"O250": 1.554, "O187": 1.579, "N137": 1.659}, "bond_angles_degrees": [115.7, 116.6, 127.6], "iao_charge": 1.78, "iao_charge_in_the_clean_stack": 1.77}], "distances_across_the_defect_angstrom": {"Si162–Si172": 5.03}, "new_bonds_angstrom": {"N142–Si162": 1.89}, "largest_move_of_a_host_atom_angstrom": {"within 5 Å": 1.35, "beyond": 0.34}, "included_correction_for_periodic_images_eV": 0.46, "near_atoms_angstrom": {"Si172": [-2.0, -0.03, 0.69], "O250": [-1.67, -1.54, 0.82], "N138": [1.53, 2.12, -0.66], "O187": [-1.66, 0.86, 1.95], "N137": [-2.7, 0.74, -0.6], "O230": [2.89, -0.28, 0.22], "Si162": [2.68, 0.84, -0.92], "O202": [-1.86, -1.37, -1.94], "O223": [1.59, -2.58, 0.63], "O207": [2.25, -0.02, -2.21], "Si122": [-2.44, 0.12, -2.29], "Si165": [2.91, -1.94, -0.03], "Si127": [0.92, 2.51, -2.34], "Si163": [-1.68, -3.2, 0.65], "Si116": [-0.67, 1.14, -3.49], "Si126": [2.47, -1.72, -2.35], "O234": [-1.28, -3.6, -0.86], "N142": [4.05, 2.14, -0.79]}}, "change of HSE06's formation energy in a cell of twice the area, eV": -0.09}, {"charge": "+1", "formation_energy_eV": {"HSE06": 7.71, "HISS": 8.05, "r²SCAN": 8.09}, "in_HSE06": {"net_spin_moment_mu_B": 1, "atoms": [{"atom": "Si162", "bonds_angstrom": {"O207": 1.607, "O230": 1.618, "N138": 1.732, "N142": 1.903}, "bond_angles_degrees": [87.7, 103.4, 109.4, 109.7, 120.6, 127.2], "iao_charge": 1.61, "iao_charge_in_the_clean_stack": 1.73}, {"atom": "Si172", "bonds_angstrom": {"O250": 1.633, "O187": 1.634, "N137": 1.765}, "bond_angles_degrees": [107.7, 109.2, 113.4], "iao_charge": 1.3, "iao_charge_in_the_clean_stack": 1.77}], "distances_across_the_defect_angstrom": {"Si162–Si172": 4.48}, "new_bonds_angstrom": {"N142–Si162": 1.9}, "largest_move_of_a_host_atom_angstrom": {"within 5 Å": 1.35, "beyond": 0.34}, "hirshfeld_spins": {"Si172": 0.64}, "hyperfine_couplings_MHz": [{"atom": "Si172", "isotope": "Si-29", "isotropic": -1068.3, "principal_values": [-1183.5, -1011.2, -1010.1]}, {"atom": "O187", "isotope": "O-17", "isotropic": -78.1, "principal_values": [-91.0, -72.2, -71.1]}, {"atom": "O250", "isotope": "O-17", "isotropic": -66.0, "principal_values": [-89.9, -54.7, -53.5]}, {"atom": "N137", "isotope": "N-14", "isotropic": 32.7, "principal_values": [28.7, 29.0, 40.4]}], "localised_orbitals": [{"eV": -1.17, "spin": "up", "filling": 1.0, "share_on_the_near_atoms": 0.6, "largest_shares": {"Si172": 0.37, "N137": 0.07, "O250": 0.06}}], "included_correction_for_periodic_images_eV": 0.1, "near_atoms_angstrom": {"Si172": [-1.5, 0.06, 0.53], "O250": [-1.82, -1.49, 0.89], "O187": [-1.54, 0.96, 1.89], "N138": [1.54, 2.14, -0.68], "N137": [-2.65, 0.77, -0.61], "O230": [2.89, -0.27, 0.22], "Si162": [2.67, 0.85, -0.92], "O202": [-1.88, -1.36, -2.0], "O223": [1.58, -2.57, 0.63], "O207": [2.25, 0.0, -2.21], "Si122": [-2.44, 0.16, -2.24], "Si165": [2.89, -1.93, -0.03], "Si127": [0.91, 2.5, -2.35], "Si163": [-1.73, -3.1, 0.69], "Si116": [-0.68, 1.14, -3.49], "Si126": [2.47, -1.71, -2.35], "O234": [-1.31, -3.54, -0.82], "N142": [4.06, 2.15, -0.8]}}, "change of HSE06's formation energy in a cell of twice the area, eV": 0.01, "higher_forms_without_the_electronic_search": {"r²SCAN": [{"eV_higher": 0.5, "net_spin_moment_mu_B": 1, "new_bonds_angstrom": {"N142–Si162": 1.74}, "broken_bonds_angstrom": {"Si128–N142": 2.97}}]}}, {"charge": "0", "formation_energy_eV": {"HSE06": 5.33, "HISS": 5.8, "r²SCAN": 5.49}, "in_HSE06": {"net_spin_moment_mu_B": 0, "atoms": [{"atom": "Si162", "bonds_angstrom": {"O230": 1.654, "O207": 1.658, "N138": 1.749, "Si172": 2.476}, "bond_angles_degrees": [101.1, 102.6, 111.6, 111.7, 113.3, 115.5], "iao_charge": 1.28, "iao_charge_in_the_clean_stack": 1.73}, {"atom": "Si172", "bonds_angstrom": {"O250": 1.64, "O187": 1.642, "N137": 1.779, "Si162": 2.476}, "bond_angles_degrees": [105.9, 107.5, 108.7, 109.0, 111.3, 114.1], "iao_charge": 1.31, "iao_charge_in_the_clean_stack": 1.77}], "distances_across_the_defect_angstrom": {"Si162–Si172": 2.48}, "new_bonds_angstrom": {"Si162–Si172": 2.48}, "largest_move_of_a_host_atom_angstrom": {"within 5 Å": 0.41, "beyond": 0.16}, "included_correction_for_periodic_images_eV": 0.0, "near_atoms_angstrom": {"Si162": [1.12, 0.36, -0.35], "Si172": [-1.21, 0.13, 0.48], "O250": [-1.49, -1.46, 0.8], "O207": [1.31, -0.32, -1.85], "O230": [2.21, -0.51, 0.54], "O187": [-1.36, 0.96, 1.89], "N138": [1.53, 2.03, -0.63], "N137": [-2.44, 0.8, -0.61], "O202": [-1.86, -1.37, -2.04], "Si122": [-2.37, 0.16, -2.25], "Si165": [2.74, -2.01, 0.04], "O223": [1.58, -3.05, 0.45], "Si127": [1.02, 2.46, -2.31], "Si163": [-1.68, -3.06, 0.66], "Si126": [2.23, -1.68, -2.24], "Si116": [-0.61, 1.15, -3.52], "O234": [-1.34, -3.57, -0.85]}}, "change of HSE06's formation energy in a cell of twice the area, eV": -0.02, "higher_forms_without_the_electronic_search": {"r²SCAN": [{"eV_higher": 0.74, "net_spin_moment_mu_B": 0, "new_bonds_angstrom": {"Si126–Si162": 2.6, "Si162–Si172": 2.58, "Si165–O207": 1.62}, "broken_bonds_angstrom": {"Si126–Si165": 2.85, "Si162–O207": 3.16}}, {"eV_higher": 3.48, "net_spin_moment_mu_B": 0, "new_bonds_angstrom": {"N142–Si162": 1.94}}]}}], "to_add_to_HSE06's_formation_energies_eV": {"with O from amorphous SiO₂ that is in equilibrium with the element Si": -4.29}, "agreement_of_the_functionals": {"formation_energies_of_one_sign": "3 of 3"}, "run_times": ["r²SCAN relaxation in our DFT code, 13 runs (261 to 262 atoms): 54 to 399 s each on 16 vCPUs (AMD EPYC, Intel Xeon).", "search of the defect's forms with the learned potential PET-MAD, 2 runs (261 atoms): 319 to 394 s each on 16 vCPUs (AMD EPYC).", "r²SCAN single point with a search for lower states in our DFT code, 4 runs (261 to 262 atoms): 115 to 635 s each on 16 vCPUs (AMD EPYC, Intel Xeon).", "r²SCAN rough single points on the proposed forms in our DFT code, 3 runs (261 atoms): 169 to 213 s each on 16 vCPUs (AMD EPYC, Intel Xeon).", "relaxations with a learned potential, and not DFT, 6 runs (261 atoms): 7 to 11 s each on one shared H100.", "HSE06 relaxation in our DFT code, 2 runs (262 to 524 atoms): 19 to 30 s each on one H200.", "HSE06 single point with a search for lower states in our DFT code (262 atoms): 33 s on one H200.", "HSE06 relaxation in our DFT code, 3 runs (261 atoms): 543 to 717 s each on 16 vCPUs (AMD EPYC, Intel Xeon).", "HSE06 single point with a search for lower states in our DFT code, 3 runs (261 atoms): 729 to 1,471 s each on 32 vCPUs (AMD EPYC, Intel Xeon).", "HISS single point with a search for lower states in our DFT code, 3 runs (261 atoms): 620 to 1,977 s each on 32 vCPUs (AMD EPYC, Intel Xeon).", "HISS single point with a search for lower states in our DFT code (262 atoms): 62 s on one H200.", "TASK single point with a search for lower states in our DFT code, 4 runs (261 to 262 atoms): 135 to 386 s each on 16 vCPUs (AMD EPYC, AMD EPYC 9755).", "HSE06 relaxation in our DFT code, 3 runs (523 atoms): 39 to 76 s each on one H100."]}